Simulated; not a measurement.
{"formula": "(XeF2)(IF5)", "space_group": "I4/m", "property": "relaxed structure and formation energy", "method": {"name": "r²SCAN+rVV10", "program": "dft", "known_error": "On crystals of molecules or chains in our tests, it missed measured formation enthalpies by 0.07 eV per atom and volumes by 3% on average; but in 131 F-rich crystals, r²SCAN+rVV10, mostly without a U, made every volume smaller than the measured one, by 6% on average. Its competing phases and elements may have used any of our builds. Put on one zero, their energies agreed within 0.13 meV per atom in nine of ten, but about one magnetic run in fifty ended in another state."}, "notes": ["A learned potential took the relaxation's first steps, and DFT finished it. No distortion of lower symmetry was looked for, except any that an order of spins or orbitals brings, so the crystal may be unstable against one.", "The values with spin–orbit coupling rest on a further run, with no atom moved. All the others leave it out.", "The hull is built from a list of measured and predicted phases of these elements, in the same method. Most of those were relaxed by a learned potential and then loosely by DFT, which in a few left the potential's cell as it was.", "The cohesive energy is relative to free atoms, and not to free molecules.", "A label such as F1 counts that element's sites, in the structure's order.", "Our list of phases has no other structure of this formula, so none was compared.", "In a crystal of molecules, the gap in r²SCAN+rVV10 was typically 35 to 45% narrower than by G₀W₀ in our tests."], "structure": {"cell": {"a": 7.468, "c": 10.64}, "sites": [["Xe", "4c", 0, 0.5, 0], ["I", "4e", 0, 0, 0.2082], ["F", "4e", 0, 0, 0.3817], ["F", "8h", 0.1033, 0.2488, 0], ["F", "16i", 0.0643, 0.7573, 0.2387]], "relaxed_in": "r²SCAN+rVV10", "before_relaxation": {"source": "a measured one from the Crystallography Open Database", "space_group": "I4/m", "cell": {"a": 7.65, "c": 10.94}, "sites": [["Xe", "4c", 0, 0.5, 0], ["I", "4e", 0, 0, 0.2141], ["F", "4e", 0, 0, 0.3802], ["F", "8h", 0.0965, 0.2561, 0], ["F", "16i", 0.0596, 0.7657, 0.2411]]}}, "values": {"formation_energy_eV_per_atom": -1.405, "energy_above_hull_meV_per_atom": 0, "cohesive_energy_eV_per_atom": 2.26, "band_gap_eV": 3.68, "gap_is_direct": false, "least_direct_gap_eV": 3.84, "density_g_per_cm3": 4.38, "volume_Å3_per_atom": 16.48, "magnetic_order": "none", "formation_energy_with_spin_orbit_eV_per_atom": -1.403, "band_gap_with_spin_orbit_eV": 3.62, "least_direct_gap_with_spin_orbit_eV": 3.68, "dimensions_of_bonding": 0, "is_polar": false, "nearest_neighbours_Å": {"I–F": 1.85, "Xe–F": 2.03}, "neighbours": {"Xe": "2 F at 2.03 Å (180° apart)", "I": "5 F (1 at 1.85 and 4 at 1.90 Å)", "F1": "1 I at 1.85 Å", "F2": "1 Xe at 2.03 Å", "F3": "1 I at 1.90 Å"}, "lowest_mixture_of_other_formulas": [{"formula": "IF5", "space_group": "C2/c", "share_of_atoms": 0.667, "formation_energy_eV_per_atom": -1.729, "structure_is_from": "the Materials Project"}, {"formula": "XeF2", "space_group": "I4/mmm", "share_of_atoms": 0.333, "formation_energy_eV_per_atom": -0.699, "structure_is_from": "the Materials Project"}], "energy_above_that_mixture_meV_per_atom": -20}, "measured": ["Measured at an unlisted temperature: a = 7.650 Å and c = 10.940 Å (Jones et al., Inorganic Chemistry 9, 2264, 1970; COD 4344306). The relaxed volume is 7.3% smaller. In the measured cell, the relaxed fractional coordinates put every atom within 0.08 Å of its measured place.", "Measured: density 4.05 g/cm³ (single crystal, X-ray density, X-ray diffraction)."], "notes_on_the_results": {"notes": ["Its volume ends 7% smaller than in the measured structure from which it began. The calculation leaves out thermal and zero-point expansion.", "The strongest bonds, judged by their lengths, form separate IF₅ and XeF₂ groups, and the shortest contact between those is F–F at 2.52 Å. That joins two of one kind of part, and not parts of different kinds.", "The formation energy is relative to Xe atoms, solid I₂ and F₂ molecules.", "The relaxed crystal is itself among the listed phases, one from the Materials Project, and the Materials Project or the COD lists a sample in its space group.", "No moments survive from a start with parallel spins.", "The band gap is indirect, from Γ to the zone-boundary point k = (0.5, 0.5, 0). The least direct gap lies at the zone-boundary point k = (0.5, 0.5, 0). Here k is in the reciprocal axes of the conventional cell."]}, "run_times": {"relaxation_and_ground_state": ["r²SCAN+rVV10 single point, 2 runs (18 atoms, 3×3×3 k-mesh): 15 s and 18 s (spin-polarised) on 4 vCPUs (Intel Xeon).", "r²SCAN+rVV10 relaxation, 2 runs (18 atoms): 5 s (5×5×5 k-mesh, 2 steps) and 15 s (3×3×3 k-mesh, 9 steps) on 16 vCPUs.", "r²SCAN+rVV10 single point with band energies, 2 runs (18 atoms, 3×3×3 k-mesh): 4 s (bands at 54 k-points) and 6 s (bands at 24 k-points) on 16 vCPUs.", "r²SCAN+rVV10+SOC single point with band energies (18 atoms, 3×3×3 k-mesh, bands at 10 k-points): 15 s on 16 vCPUs (Intel Xeon).", "Together these used 14 vCPU-minutes."]}}